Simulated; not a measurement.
{"step": "cyclo[CCCHCH(O)CHCH]* + O* → cyclo[CCCCHCH(O)CH]* + OH*", "face": "Mo(110)", "about": "Part of a network of reactions for the thermal atomic layer deposition of Mo on itself. The slab was cut from the crystal at rev-vdW-DF2's lattice (a = 3.149 Å), and is 6.7 Å thick, with its lowest 50% of atoms held. In rev-vdW-DF2's tests of this slab with Cl, CO and an adatom, a finer k-mesh than the energies' moved an energy of adsorption by up to 0.03 eV (1.5%), a wider cell (where the site was the same) by 0.02 eV (0.8%), and more held layers by 0.02 eV (0.9%), where the percentages are of those energies' mean size. ", "method": "Plane-wave PAW DFT in our DFT code. rev-vdW-DF2 made the structures and vibrations, from starts that learned potentials proposed, and r²SCAN+rVV10, optB88-vdW and RPBE are single points on those structures. optB88-vdW is close kin to rev-vdW-DF2, so their agreement shows little, and RPBE has no dispersion, so it binds large fragments too weakly. A star marks what is adsorbed. Each fragment is alone in its cell on a clean face, where a film that grows is crowded and rough. Energies are electronic, with no zero-point energy unless they say so. The slab is Mo64, with its lowest 32 atoms held, in a cell of 1.12 nm² by 22.5 Å, with a dipole correction. Its k-mesh is 2×2 shifted for structures and 3×3 for energies, which are extrapolated from a Gaussian smearing of 0.2 eV. Each energy had a search for lower electronic states. rev-vdW-DF2's also tested for a magnet, and the other methods have spin only where it found one. Wavenumbers are with the slab held still, so by the reduced mass the stretch of a bond to one of its atoms is too low, by up to about half where that atom is much the lighter. Reactants and products are each at their lowest found, and apart, from runs that aren't among those timed here. Atoms count as bonded within 1.22 times the sum of their covalent radii plus 0.1 Å, and hollows of different stacking aren't told apart.", "search": "The learned potential PET-MAD began 18 scans and 40 guesses with the bonds half made, and refined the lowest, which it also tried at 24 other places. Another learned potential climbed from 32 copies of the lowest tops. DFT tried 3 of the lowest paths, and a lower one may exist. Moves between sites and conformers are taken to be faster than the step. One calculator jumped between all these structures, which is the likely cause of any warning on its trajectory's energy.", "known_errors": ["Against 15 barriers of small molecules on Ru, Rh, Ir and NiAl, derived from measurements (three are those of functionals that match molecular beams, one of them RPBE), the mean absolute error was 0.41 eV (46% of the mean size) in rev-vdW-DF2, 0.50 (55%) in r²SCAN+rVV10, 0.35 (39%) in optB88-vdW and 0.16 (18%) in RPBE. On average rev-vdW-DF2 put the 7 from the gas 0.56 eV (77%) too low, the 5 splittings on the surface 0.29 eV (31%) too low and the 3 recombinations 0.28 eV (22%) too high. In rev-vdW-DF2, 29 differences between them of over 0.2 eV (0.87 on average) were 58% off, and 86% had the right sign. So rev-vdW-DF2 missed our pass mark (0.2 eV and 25%, with differences under 50% off and 85% right in sign). RPBE met it. Trends between faces are barely tested. No measured case had a halogen, a precursor or a large ligand, or was on Mo or a silicide.", "A random 162 steps were searched again on PET-MAD alone, about three times as hard and from another seed. In rev-vdW-DF2 its top was over 0.1 eV lower (about 14% of a typical barrier) in 24, and that much higher in 11. Only 10 of the lower ones were converged saddles that lead to the products, and those were at most 0.5 eV lower.", "As a test of the program alone, VASP made r²SCAN+rVV10 single points on the same structures for 1099 steps of smaller fragments without spin. Its barriers differed from our DFT code's by a mean 0.004 eV (0.6% of their mean size), and by at most 0.03."], "outcome": "The top is a saddle that was converged on DFT's forces, with a negative curvature along its mode. DFT relaxations from its two sides gave the structures before and after it. Those could stop at 0.05 eV/Å, so either may be a shelf and no true minimum.", "top_above_the_reactants_eV": {"rev-vdW-DF2": 2.12, "r²SCAN+rVV10": 2.2, "optB88-vdW": 2.22, "RPBE": 2.23, "range": "0.11 eV, 5% of their mean size (0.10 eV without RPBE)"}, "reaction_energy_eV": {"rev-vdW-DF2": 1.38, "r²SCAN+rVV10": 1.37, "optB88-vdW": 1.48, "RPBE": 1.5, "range": "0.13 eV, 9% of their mean size (0.11 eV without RPBE)", "signs": "agree"}, "rates": {"about": "By transition-state theory, at kT/h over the highest in free energy of the top and the two sides, with no tunnelling, diffusion or count of equivalent paths. Where two fragments meet, a constant is per site, and is to be multiplied by both coverages. The adsorbate's atoms vibrate harmonically on a rigid slab, with imaginary modes and those under 50 cm⁻¹ raised to that, which understates the entropy of what is loosely bound.", "°C": [200, 300, 400], "forward": {"rev-vdW-DF2_zero_point_change_to_the_top_eV": -0.17, "rev-vdW-DF2_prefactor_over_the_top_at_300_°C_per_s": "9.9e+12", "log10_rate_constant_per_s": {"rev-vdW-DF2": [-7.9, -4.2, -1.6], "r²SCAN+rVV10": [-8.7, -4.9, -2.2], "optB88-vdW": [-9.0, -5.1, -2.4], "RPBE": [-9.0, -5.1, -2.4], "range": [1.1, 0.9, 0.8], "range_without_RPBE": [1.1, 0.9, 0.8]}}, "backward": {"rev-vdW-DF2_zero_point_change_to_the_top_eV": -0.12, "rev-vdW-DF2_prefactor_over_the_top_at_300_°C_per_s": "5.3e+12", "log10_rate_constant_per_s": {"rev-vdW-DF2": [6.1, 7.3, 8.1], "r²SCAN+rVV10": [5.2, 6.5, 7.4], "optB88-vdW": [6.0, 7.2, 8.0], "RPBE": [6.2, 7.3, 8.1], "range": [1.0, 0.8, 0.7], "range_without_RPBE": [0.9, 0.8, 0.7]}}}, "in_rev-vdW-DF2": {"apart": {"cyclo[CCCHCH(O)CHCH]*": "O to 2 Mo; C to 1 Mo (×3); C to 3 Mo (×2)", "O*": "O to 3 Mo", "OH*": "O to 3 Mo", "cyclo[CCCCHCH(O)CH]*": "O to 2 Mo; C to 1 Mo (×2); C to 3 Mo (×3)"}, "along_the_path": {"before": {"eV_against_the_top_on_the_structures_mesh": -1.41, "parting_C8–H9_Å": 1.09, "forming_H9–O12_Å": 2.14, "bonded": "O to 2 Mo; C to 1 Mo (×3); C to 3 Mo; C to 2 Mo; O to 3 Mo"}, "top": {"eV_against_the_top_on_the_structures_mesh": 0.0, "parting_C8–H9_Å": 1.51, "forming_H9–O12_Å": 1.17, "bonded": "O to 2 Mo (×2); C to 1 Mo; C to 3 Mo (×2); C to 2 Mo (×2)"}, "after": {"eV_against_the_top_on_the_structures_mesh": -0.59, "parting_C8–H9_Å": 3.6, "forming_H9–O12_Å": 0.97, "bonded": "O to 2 Mo; C to 1 Mo (×2); C to 3 Mo (×3); O to 3 Mo"}}, "at_the_top": {"bonds_to_the_slab_Å": {"O1–Mo(s)": [2.08, 2.22], "C4–Mo(s)": [2.28], "C6–Mo(s)": [2.19, 2.25, 2.28], "C7–Mo(s)": [2.15, 2.19, 2.39], "C8–Mo(s)": [2.25, 2.39], "C10–Mo(s)": [2.39, 2.66], "O12–Mo(s)": [2.03, 2.08]}, "own_bonds_Å": {"O1–C2": 1.49, "C2–C4": 1.52, "C4–C6": 1.46, "C6–C7": 1.47, "C7–C8": 1.47, "C2–C10": 1.51, "C8–C10": 1.43, "H9–O12": 1.17}, "bader_charge_e": -3.15, "bader_charges_e": {"O1": -1.03, "C2": 0.41, "C4": -0.21, "C6": -0.59, "C7": -0.55, "C8": -0.41, "C10": -0.23, "O12": -1.11}, "work_function_eV": {"clean": 4.84, "with_it": 4.53}, "d_band_centre_of_the_bonded_atoms_when_clean_eV": -0.21, "largest_move_of_a_slab_atom_Å": 0.22, "wavenumbers_cm-1": "1159i 158 168 222 251 301 342 377 390 405 457 474 493 506 554 606 635 712 785 796 817 859 897 962 1054 1119 1165 1189 1217 1227 1290 1322 1381 2913 2959 2967", "structure_Å": "O1 0.00 0.00 1.73; C2 -1.16 -0.55 2.50; H3 -0.89 -0.39 3.56; C4 -2.49 0.10 2.17; H5 -2.84 0.86 2.89; C6 -3.49 -0.76 1.53; C7 -3.48 -2.22 1.48; C8 -2.21 -2.88 1.80; H9 -2.56 -4.35 1.91; C10 -1.11 -2.01 2.09; H11 -0.17 -2.50 2.39; O12 -3.29 -5.18 1.55; Mo(s) 0.57 -1.42 0.12; Mo(s) -0.49 1.15 0.07; Mo(s) -3.12 1.00 0.17; Mo(s) -5.02 -1.46 0.13; Mo(s) -2.09 -1.62 -0.05; Mo(s) -4.24 -4.02 0.10; Mo(s) -1.19 -4.15 0.06; Mo(s) -3.12 -6.61 0.13"}}, "run_times": ["a search for a fragment's poses with the learned potential PET-MAD (75 atoms): 420 s on 16 vCPUs (AMD EPYC).", "a search for a step's saddles with the learned potential PET-MAD (76 atoms): 434 s on 16 vCPUs (AMD EPYC).", "rev-vdW-DF2 search for a saddle and its ends in our DFT code, with the learned potential PET-MAD choosing the steps, 2 runs (76 atoms): 423 to 1,445 s each on 16 vCPUs (AMD EPYC).", "rev-vdW-DF2 relaxation of a slab in our DFT code (64 atoms): 29 s on 16 vCPUs (AMD EPYC).", "rev-vdW-DF2 single point on a slab in our DFT code, with a search for lower electronic states, 3 runs (64 to 76 atoms): 19 to 500 s each on 16 vCPUs (AMD EPYC, Intel Xeon).", "r²SCAN+rVV10 single point on a slab in our DFT code, with a search for lower electronic states, 2 runs (64 to 76 atoms): 123 to 135 s each on 16 vCPUs (AMD EPYC).", "optB88-vdW single point on a slab in our DFT code, with a search for lower electronic states, 2 runs (64 to 76 atoms): 37 to 69 s each on 16 vCPUs (AMD EPYC).", "RPBE single point on a slab in our DFT code, with a search for lower electronic states, 2 runs (64 to 76 atoms): 32 to 44 s each on 16 vCPUs (AMD EPYC).", "searches for saddles and their ends with a learned potential, and not DFT (76 atoms): 18 s on one shared H100.", "rev-vdW-DF2 force constants of an adsorbate by finite differences in our DFT code, 2 runs (76 atoms): 567 to 589 s each on 16 vCPUs (AMD EPYC)."]}